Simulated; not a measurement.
{"formula": "PdPt15Zn4", "space_group": "P4/mmm", "property": "relaxed structure and formation energy", "method": {"name": "r²SCAN", "program": "our DFT code", "known_error": "On alloys and other crystals with few anions or none in our tests, it missed measured formation enthalpies by 0.05 eV per atom and volumes by 1.5% on average. Its competing phases and elements may have used any of our builds. Put on one zero, their energies agreed within 0.13 meV per atom in nine of ten, but about one magnetic run in fifty ended in another state."}, "notes": ["A learned potential took the relaxation's first steps, and DFT finished it. No distortion of lower symmetry was looked for, except any that an order of spins or orbitals brings, so the crystal may be unstable against one.", "The values with spin–orbit coupling rest on a further run, with no atom moved. All the others leave it out. In our tests on six compounds, our DFT code and VASP differed by 0.01 eV per atom on average in the coupling's effect on the formation energy.", "The hull is built from a list of measured and predicted phases of these elements, in the same method. Most of those were relaxed by a learned potential and then loosely by DFT, which in a few left the potential's cell as it was.", "In our tests the cohesive energies of 22 transition metals missed by 0.4 eV per atom on average, and a compound carries its elements' errors in proportion.", "The states at the Fermi level are averaged over about 0.1 eV.", "A label such as Pt1 counts that element's sites, in the structure's order.", "The formation energy is relative to fcc Pd (ferromagnetic in r²SCAN, unlike the real metal; the moments lower that metal by about 10 meV per Pd atom), fcc Pt and hcp Zn.", "Our list of phases has no other structure of this formula, so none was compared."], "structure": {"cell": {"a": 3.9, "c": 19.518}, "sites": [["Pd", "1a", 0, 0, 0], ["Pt", "1c", 0.5, 0.5, 0], ["Pt", "2e", 0, 0.5, 0.5], ["Pt", "2h", 0.5, 0.5, 0.2011], ["Pt", "2h", 0.5, 0.5, 0.3999], ["Pt", "4i", 0, 0.5, 0.1025], ["Pt", "4i", 0, 0.5, 0.3005], ["Zn", "2g", 0, 0, 0.2013], ["Zn", "2g", 0, 0, 0.4007]], "relaxed_in": "r²SCAN", "before_relaxation": {"source": "a calculated one from the Alexandria database", "space_group": "P4/mmm", "cell": {"a": 3.923, "c": 19.827}, "sites": [["Pd", "1a", 0, 0, 0], ["Pt", "1c", 0.5, 0.5, 0], ["Pt", "2e", 0, 0.5, 0.5], ["Pt", "2h", 0.5, 0.5, 0.2012], ["Pt", "2h", 0.5, 0.5, 0.4001], ["Pt", "4i", 0, 0.5, 0.1024], ["Pt", "4i", 0, 0.5, 0.3006], ["Zn", "2g", 0, 0, 0.2014], ["Zn", "2g", 0, 0, 0.4007]]}}, "values": {"formation_energy_eV_per_atom": -0.31, "energy_above_hull_meV_per_atom": 0, "cohesive_energy_eV_per_atom": 5.07, "band_gap_eV": 0.0, "states_at_fermi_level_per_eV_per_atom": 0.8, "unenhanced_sommerfeld_coefficient_mJ_per_K2_per_mol_of_atoms": 1.88, "density_g_per_cm3": 18.43, "volume_Å3_per_atom": 14.84, "magnetic_order": "none", "formation_energy_with_spin_orbit_eV_per_atom": -0.287, "band_gap_with_spin_orbit_eV": 0.0, "states_at_fermi_level_with_spin_orbit_per_eV_per_atom": 0.85, "dimensions_of_bonding": 3, "is_polar": false, "nearest_neighbours_Å": {"Pt–Pt": 2.74, "Pt–Zn": 2.74, "Pd–Pt": 2.76}, "neighbours": {"Pd": "12 Pt (4 at 2.76 and 8 at 2.79 Å) [cuboctahedron]", "Pt1": "4 Pd at 2.76 Å and 8 Pt at 2.79 Å [cuboctahedron]", "Pt2, Pt3, Pt4 and Pt6": "4 Zn at 2.75 to 2.76 Å and 8 Pt at 2.74 to 2.76 Å [cuboctahedron]", "Pt5": "8 Pt (2 at 2.74, 4 at 2.76 and 2 at 2.79 Å), 2 Zn at 2.74 Å and 2 Pd at 2.79 Å [cuboctahedron]", "Zn1 and Zn2": "12 Pt at 2.74 to 2.76 Å [cuboctahedron]"}, "shortest_distances_of_other_pairs_Å": {"Zn–Zn": 3.87, "Pd–Pd": 3.9, "Pd–Zn": 3.93}, "lowest_mixture_of_other_formulas": [{"formula": "PdPt12Zn3", "space_group": "P4/mmm", "share_of_atoms": 0.8, "formation_energy_eV_per_atom": -0.296, "structure_is_from": "Alexandria"}, {"formula": "Pt3Zn", "space_group": "Pm-3m", "share_of_atoms": 0.2, "formation_energy_eV_per_atom": -0.364, "structure_is_from": "the Materials Project"}], "energy_above_that_mixture_meV_per_atom": 0}, "notes_on_the_results": {"notes": ["The relaxed crystal is itself among the listed phases, one from Alexandria.", "No lower state came from starting with parallel or opposed spins."]}, "run_times": {"relaxation_and_ground_state": ["The learned potential PET-MAD, first guess at the structure, which DFT may not use (20 atoms): 13 s on 4 vCPUs (AMD EPYC).", "Our DFT code, r²SCAN single point, 2 runs (20 atoms): 37 s (128 k-points, light settings) and 40 s (32 k-points, spin-polarised) on 4 vCPUs (Intel Xeon).", "Our DFT code, r²SCAN single point, 22 runs (20 atoms): from 8 s to 30 s (both of those: 128 k-points, spin-polarised, light settings) on 16 vCPUs, summing to 5.3 min.", "Our DFT code, r²SCAN relaxation (20 atoms, 128 k-points, 4 steps): 9 s on 16 vCPUs (AMD EPYC).", "Our DFT code, r²SCAN single point with band energies (20 atoms, 144 k-points, bands at 111 k-points): 17 s on 16 vCPUs (AMD EPYC).", "Our DFT code, r²SCAN single point with density of states (20 atoms, 98 k-points, 784-point k-mesh for the density of states): 15 s on 16 vCPUs (AMD EPYC).", "Our DFT code, r²SCAN+SOC single point with density of states (20 atoms, 98 k-points, 784-point k-mesh for the density of states): 56 s on 16 vCPUs (AMD EPYC).", "Together these used 1.9 vCPU-hours."]}}